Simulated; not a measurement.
{"formula": "PrBi", "space_group": "Fm-3m", "property": "plasma frequency and Fermi velocity", "method": {"name": "r²SCAN+rVV10", "program": "Our DFT code and BoltzTraP2 26.3.1", "known_error": "In our tests on 28 metals, its plasma frequencies missed the measured ones by 13% in the median and were mostly too high, most of all in the magnets Fe and FeSn, at 1.7 and 2.6 times the measured."}, "notes": ["BoltzTraP2 interpolated the bands from 256 irreducible k-points. The sums over the Fermi surface are at 300 K, without spin–orbit coupling. The plasma frequency is Drude's, unscreened. All electrons are taken to have one mean free path λ, which isn't calculated. Correlations that make electrons heavier are left out.", "The remaining notes are on the crystal's structure and ground state.", "Pr is calculated as trivalent, with its 4f electrons held in the core, so their moment and levels are left out. Its PAW file is pslibrary's, regenerated with an added f projector that was set by agreement with VASP.", "The ground state's values with spin–orbit coupling are our DFT code's without it, plus the changes that VASP finds in r²SCAN, since our DFT code can't add it with our PAW files that hold 4f electrons in the core."], "structure": {"cell": {"a": 6.521}, "sites": [["Pr", "4a", 0, 0, 0], ["Bi", "4b", 0.5, 0.5, 0.5]], "relaxed_in": "r²SCAN+rVV10", "starting_structure": "a measured one from the Crystallography Open Database"}, "values": {"plasma_frequency_eV": 2.26, "rms_fermi_velocity_1e5_m_per_s": 7.53, "resistivity_times_mean_free_path_1e-16_ohm_m2": 73.9}, "ground_state": {"method": "r²SCAN+rVV10", "program": "our DFT code", "energy_above_hull_meV_per_atom": 0, "magnetic_order_without_4f_moments": "none"}, "notes_on_the_results": {"notes": ["On their own k-mesh, these sums have 0.12 states per eV and atom at the Fermi level."]}, "run_times": {"this_property": ["Our DFT code, r²SCAN+rVV10 single point with band energies, 5 runs (2 atoms, 9×9×9 k-mesh): from 6 s (bands at 45 k-points) to 8 s (bands at 320 k-points) on 4 vCPUs (AMD EPYC), summing to 35 s.", "BoltzTraP2, band interpolation and Boltzmann transport, 3 runs (2 atoms, 4 bands): from 7 s (256 irreducible k-points) to 9 s (104 irreducible k-points) on 4 vCPUs (AMD EPYC), summing to 24 s.", "Together these used 3.9 vCPU-minutes."]}}